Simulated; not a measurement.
{"material": "amorphous SiO₂/largely crystalline HfO₂ with an oxide layer of 75% Ca and 25% Li", "family": "dipole layers between amorphous silica and largely crystalline hafnia", "design": {"dopant": "Ca", "codopant": "Li", "share": 25}, "added_cations_1e14_per_cm2": {"Ca": 5.44, "Li": 1.81}, "method": "Learned potentials made this structure. NEP89 quenched the two films, and PET-MAD relaxed them, and then, with every mass set to 25 u, melted the middle of the stack at 5000 K, held it at 3200 K for 4.5 ps, cooled it to 1400 K in 9 ps and then to 100 K, and relaxed it. r²SCAN at 500 eV (PAW, Γ point, dipole correction) then relaxed it for up to 12 steps, towards 0.12 eV/Å. Atoms tagged 0 stayed where the potentials put them, and those tagged 2 moved as one body. The undoped stacks' and crystalline oxides' values were calculated beforehand in the DFT code, with the same PAW files. A threshold shift is the vacuum step of a blank, which is the same stack with a layer of HfO₂, less this stack's.", "check_against_measurements": "This method missed its check: for six elements, differences between mean shifts were 0.32 V off, where 0.25 was allowed and predicting no change gives 0.44. That supports a large change's direction, and not its size. The other quantities are unchecked. No measured shift was compared for Ca. No measured shift was compared for Li.", "limits": "There is no silicon channel, gate metal or fixed charge, and the layer was put at the interface by hand. The potentials have no explicit long-range electrostatics. PET-MAD's energies favour large dipoles more than r²SCAN's do, so it probably exaggerates differences between layers. The slab's free faces can set its gap. The melt's height is fixed by an assumed volume for each oxide, which the added thickness mostly repeats.", "note": "This is one small glass. Its step scatters from glass to glass by 0.6 to 1.2 V, depending on the layer, so only the mean of many is a prediction. A state's shares are as the DFT code divides it among the atoms, and another division would give other shares.", "zero_of_the_shifts": "The blank only adds HfO₂ to HfO₂, which should shift nothing, yet its vacuum step lies 0.26 ± 0.05 V from that of the stack with no layer, for an unknown cause. So the zero of these shifts is unsure by about that much, and those from the blank were mostly more negative than the measured ones.", "threshold_shift_of_all_cells_V": {"mean": -0.834, "standard_error": 0.082, "cells": 124, "mean_from_the_stack_with_no_layer": -0.563}, "r2SCAN": {"vacuum_step_hafnia_less_silica_eV": -1.328, "slab_gap_eV": 3.912, "highest_filled_state_shares": {"Si": 0.03, "O": 0.95, "Hf": 0.01, "Ca": 0.0, "Li": 0.0}, "lowest_empty_state_shares": {"Si": 0.0, "O": 0.41, "Hf": 0.57, "Ca": 0.01, "Li": 0.0}, "threshold_shift_V": 0.707, "largest_force_left_eV_per_angstrom": 0.096, "dopants": {"Ca": {"effective_coordination_number": 4.93, "oxygen_bond_angstrom": 2.367, "share_of_its_oxygens_on_Si": 0.61, "share_of_its_oxygens_on_Hf": 0.61}, "Li": {"effective_coordination_number": 2.27, "oxygen_bond_angstrom": 1.925, "share_of_its_oxygens_on_Si": 1.0, "share_of_its_oxygens_on_Hf": 0.0}}, "Si_O_Si_bridges": 42, "oxygens_on_one_Si": 13, "O_O_bonds": 0}, "structure_from_the_learned_potentials": {"cell_angstrom": [10.5, 10.5, 29.0], "elements": "Si O O Si Si O O O O Si O O O Si O Si O Si O O O O Si O Si Si Si Si O O Si O O O Si Si Si Si O O O O Si O O O Si O O O O O O O O Si O O O O O O O O O Si O Si O Si O Si O O O Hf O O Hf O Hf Hf Hf O O Hf Hf O Hf O O O Hf O Hf O O O O O Hf Hf O O Hf O Hf O O O O O O Hf Hf O O Hf O O O O O Hf O Hf O O O Hf O Hf O O O Hf Hf O O Hf O O O O O Ca O O O Ca O Ca Li Ca Ca Ca O Li O", "tags": "011110101110101011011100011100110011010010000101001111111101111000100001212211212121211222211211112122212211112111122122121122222212211212112121111111111111111", "positions_angstrom": [[6.169, 8.598, 8.785], [9.932, 0.108, 12.75], [10.063, 3.149, 10.108], [8.681, 0.584, 11.855], [8.447, 3.111, 13.524], [3.147, 6.063, 7.026], [5.715, 5.596, 11.238], [7.966, 6.501, 6.282], [5.505, 8.007, 10.144], [7.132, 8.868, 13.351], [9.946, 3.002, 14.402], [3.481, 0.656, 8.446], [5.286, 3.033, 15.154], [1.668, 5.991, 7.716], [6.046, 7.802, 12.671], [1.436, 3.488, 6.417], [10.304, 5.987, 17.954], [2.744, 0.748, 13.351], [7.749, 8.847, 8.976], [9.388, 9.8, 16.565], [5.002, 1.238, 10.454], [0.486, 5.525, 11.027], [9.06, 3.06, 6.762], [9.16, 4.525, 7.407], [2.323, 1.757, 8.633], [10.388, 4.061, 11.437], [5.9, 4.458, 14.723], [1.856, 6.377, 10.822], [2.502, 4.258, 5.404], [5.231, 5.897, 5.626], [8.792, 7.848, 9.715], [9.137, 4.254, 12.409], [0.892, 1.212, 9.155], [1.892, 6.64, 9.196], [6.323, 7.088, 11.228], [1.03, 3.244, 14.022], [6.396, 6.218, 6.77], [2.027, 8.845, 14.916], [6.425, 4.864, 7.707], [9.197, 1.808, 7.796], [1.105, 3.48, 12.411], [5.918, 7.503, 7.625], [6.14, 3.351, 7.13], [2.119, 2.193, 7.081], [5.834, 2.175, 8.2], [2.94, 2.783, 9.745], [3.899, 4.96, 6.053], [1.86, 7.808, 11.531], [10.445, 3.09, 5.822], [4.702, 3.563, 6.381], [3.199, 7.75, 15.057], [4.194, 0.995, 13.949], [3.138, 5.608, 11.508], [8.121, 2.047, 12.273], [1.834, 4.125, 15.087], [3.777, 2.161, 11.011], [4.402, 3.336, 11.893], [8.994, 0.738, 10.235], [7.493, 2.953, 6.248], [2.002, 10.089, 15.977], [7.902, 7.081, 10.889], [10.02, 8.563, 10.372], [2.754, 1.166, 11.791], [9.209, 6.753, 8.614], [0.376, 6.528, 6.795], [5.028, 0.92, 8.864], [7.5, 9.948, 12.157], [9.854, 1.72, 9.278], [5.696, 10.062, 8.364], [9.309, 6.097, 7.165], [1.32, 4.409, 7.777], [4.498, 4.937, 12.082], [7.341, 10.151, 21.779], [3.98, 8.918, 17.91], [2.087, 2.416, 23.544], [5.591, 3.787, 22.069], [7.356, 4.24, 14.055], [0.451, 0.309, 18.644], [3.843, 6.371, 23.172], [2.127, 8.804, 19.9], [2.091, 3.786, 22.071], [5.574, 10.207, 18.253], [9.09, 9.037, 22.072], [4.842, 5.181, 13.653], [5.594, 5.225, 23.595], [6.001, 1.082, 14.878], [0.644, 7.249, 19.368], [7.34, 7.625, 21.587], [0.343, 6.372, 23.172], [0.338, 7.624, 21.587], [9.091, 7.667, 23.545], [5.575, 8.829, 19.964], [2.106, 9.83, 17.983], [5.593, 10.476, 23.594], [3.845, 2.538, 19.438], [5.118, 0.641, 16.558], [9.106, 8.473, 19.704], [9.124, 3.73, 19.914], [2.088, 7.666, 23.547], [1.998, 3.216, 19.94], [2.09, 9.036, 22.073], [7.343, 6.372, 23.171], [3.836, 7.624, 21.588], [7.354, 0.742, 18.031], [0.341, 1.123, 23.169], [0.341, 10.15, 21.781], [0.264, 2.171, 19.438], [4.176, 6.38, 17.585], [5.444, 1.143, 19.642], [5.629, 3.652, 19.921], [0.337, 2.374, 21.585], [1.119, 8.077, 17.623], [4.093, 3.642, 17.787], [9.05, 4.447, 18.082], [7.163, 7.505, 19.465], [9.091, 10.475, 23.595], [3.834, 2.374, 21.586], [5.643, 4.949, 18.049], [0.343, 4.901, 21.782], [2.092, 10.474, 23.596], [7.626, 6.01, 18.226], [5.588, 2.417, 23.54], [2.243, 6.184, 19.517], [3.853, 7.397, 19.385], [2.094, 5.224, 23.596], [3.841, 1.123, 23.17], [9.088, 2.417, 23.541], [3.841, 4.9, 21.781], [5.589, 7.667, 23.543], [9.091, 3.788, 22.069], [7.247, 3.481, 17.861], [7.342, 1.124, 23.168], [3.84, 10.15, 21.782], [8.98, 1.176, 19.83], [7.843, 1.8, 14.662], [5.59, 9.038, 22.07], [7.211, 2.205, 19.462], [7.336, 2.376, 21.584], [5.542, 6.267, 19.682], [8.967, 10.114, 18.403], [9.092, 5.226, 23.595], [7.021, 8.713, 17.843], [7.342, 4.903, 21.779], [2.318, 9.679, 13.477], [0.644, 8.052, 14.73], [10.265, 8.294, 12.598], [6.02, 5.47, 15.989], [8.392, 8.093, 13.956], [1.684, 1.689, 14.213], [3.315, 2.261, 16.115], [3.044, 1.114, 18.305], [2.173, 5.983, 16.516], [3.308, 8.101, 12.701], [9.353, 7.716, 15.986], [9.921, 0.715, 14.963], [5.211, 7.703, 15.947], [10.366, 3.002, 17.687], [1.227, 9.051, 10.165], [6.281, 9.548, 14.558]]}, "structure_after_r2SCAN": {"cell_angstrom": [10.5, 10.5, 29.0], "elements": "Si O O Si Si O O O O Si O O O Si O Si O Si O O O O Si O Si Si Si Si O O Si O O O Si Si Si Si O O O O Si O O O Si O O O O O O O O Si O O O O O O O O O Si O Si O Si O Si O O O Hf O O Hf O Hf Hf Hf O O Hf Hf O Hf O O O Hf O Hf O O O O O Hf Hf O O Hf O Hf O O O O O O Hf Hf O O Hf O O O O O Hf O Hf O O O Hf O Hf O O O Hf Hf O O Hf O O O O O Ca O O O Ca O Ca Li Ca Ca Ca O Li O", "tags": "011110101110101011011100011100110011010010000101001111111101111000100001212211212121211222211211112122212211112111122122121122222212211212112121111111111111111", "positions_angstrom": [[6.169, 8.598, 8.785], [9.838, 0.152, 12.744], [10.01, 3.161, 10.075], [8.606, 0.605, 11.814], [8.291, 3.148, 13.45], [3.147, 6.063, 7.026], [5.66, 5.609, 11.213], [7.966, 6.501, 6.282], [5.502, 8.017, 10.141], [7.066, 8.919, 13.316], [9.792, 3.056, 14.336], [3.481, 0.656, 8.446], [5.121, 3.101, 15.107], [1.668, 5.991, 7.716], [6.023, 7.795, 12.672], [1.436, 3.488, 6.417], [9.971, 6.135, 17.886], [2.595, 0.822, 13.267], [7.749, 8.847, 8.976], [9.131, 9.929, 16.52], [4.976, 1.224, 10.459], [0.379, 5.557, 10.968], [9.06, 3.06, 6.762], [9.16, 4.525, 7.407], [2.323, 1.757, 8.633], [10.269, 4.102, 11.388], [5.744, 4.52, 14.666], [1.79, 6.347, 10.813], [2.502, 4.258, 5.404], [5.231, 5.897, 5.626], [8.783, 7.843, 9.712], [8.997, 4.288, 12.336], [0.892, 1.212, 9.155], [1.892, 6.64, 9.196], [6.3, 7.089, 11.226], [0.873, 3.306, 13.97], [6.396, 6.218, 6.77], [1.892, 8.943, 14.84], [6.425, 4.864, 7.707], [9.197, 1.808, 7.796], [0.98, 3.543, 12.372], [5.918, 7.503, 7.625], [6.14, 3.351, 7.13], [2.119, 2.193, 7.081], [5.834, 2.175, 8.2], [2.966, 2.814, 9.696], [3.899, 4.96, 6.053], [1.825, 7.758, 11.56], [10.445, 3.09, 5.822], [4.702, 3.563, 6.381], [3.117, 7.902, 14.953], [4.057, 1.047, 13.847], [3.051, 5.513, 11.428], [8.008, 2.06, 12.209], [1.658, 4.203, 15.036], [3.76, 2.177, 10.981], [4.403, 3.332, 11.876], [8.982, 0.738, 10.216], [7.493, 2.953, 6.248], [1.754, 10.18, 15.896], [7.883, 7.079, 10.886], [10.017, 8.562, 10.356], [2.648, 1.24, 11.71], [9.209, 6.753, 8.614], [0.376, 6.528, 6.795], [5.028, 0.92, 8.864], [7.447, 9.941, 12.081], [9.854, 1.72, 9.278], [5.696, 10.062, 8.364], [9.309, 6.097, 7.165], [1.32, 4.409, 7.777], [4.432, 4.938, 12.027], [7.018, 10.297, 21.685], [3.648, 9.074, 17.86], [1.764, 2.561, 23.45], [5.268, 3.933, 21.975], [7.176, 4.279, 13.954], [0.153, 0.467, 18.591], [3.52, 6.516, 23.078], [1.803, 8.938, 19.806], [1.767, 3.931, 21.977], [5.266, 10.332, 18.18], [8.767, 9.183, 21.978], [4.681, 5.238, 13.604], [5.27, 5.371, 23.501], [5.824, 1.153, 14.816], [0.342, 7.374, 19.279], [7.016, 7.771, 21.494], [0.02, 6.518, 23.078], [0.015, 7.77, 21.493], [8.767, 7.812, 23.451], [5.268, 8.983, 19.886], [1.794, 9.98, 17.91], [5.269, 10.621, 23.5], [3.518, 2.698, 19.327], [4.86, 0.704, 16.447], [8.788, 8.62, 19.623], [8.825, 3.894, 19.81], [1.764, 7.811, 23.453], [1.68, 3.371, 19.851], [1.767, 9.182, 21.979], [7.019, 6.518, 23.077], [3.512, 7.77, 21.494], [7.048, 0.854, 17.97], [0.018, 1.268, 23.075], [0.017, 10.295, 21.687], [-0.054, 2.335, 19.349], [3.965, 6.553, 17.48], [5.112, 1.302, 19.534], [5.315, 3.804, 19.822], [0.014, 2.519, 21.491], [0.777, 8.232, 17.539], [3.79, 3.81, 17.684], [8.735, 4.568, 17.966], [6.85, 7.645, 19.382], [8.767, 10.621, 23.501], [3.511, 2.519, 21.492], [5.361, 5.085, 17.992], [0.019, 5.047, 21.688], [1.768, 10.62, 23.502], [7.324, 6.123, 18.207], [5.265, 2.562, 23.446], [1.955, 6.327, 19.366], [3.557, 7.541, 19.294], [1.77, 5.37, 23.503], [3.518, 1.268, 23.076], [8.765, 2.562, 23.447], [3.518, 5.046, 21.688], [5.265, 7.812, 23.449], [8.768, 3.933, 21.975], [6.944, 3.592, 17.772], [7.018, 1.269, 23.074], [3.517, 10.295, 21.688], [8.669, 1.331, 19.751], [7.676, 1.874, 14.6], [5.267, 9.183, 21.977], [6.894, 2.336, 19.374], [7.013, 2.522, 21.491], [5.227, 6.412, 19.627], [8.683, 10.263, 18.339], [8.769, 5.371, 23.501], [6.669, 8.812, 17.742], [7.018, 5.048, 21.685], [2.139, 9.763, 13.394], [0.562, 8.054, 14.687], [10.186, 8.342, 12.571], [5.845, 5.537, 15.928], [8.326, 8.186, 13.966], [1.557, 1.77, 14.148], [3.123, 2.367, 16.016], [2.73, 1.283, 18.178], [2.01, 6.08, 16.408], [3.202, 8.072, 12.801], [9.309, 7.823, 16.005], [9.751, 0.788, 14.912], [5.13, 7.823, 15.864], [10.05, 3.126, 17.589], [1.259, 8.919, 10.103], [6.175, 9.638, 14.47]]}, "run_times": ["melt and quench of 2 cells with the learned potential PET-MAD, 64 runs (159 atoms): 1,928 to 5,851 s each on 4 vCPUs (AMD EPYC, Intel Xeon).", "r²SCAN relaxation, 124 runs (159 atoms): 124 to 1,254 s each on 16 vCPUs (AMD EPYC, Intel Xeon).", "HSE06 single point, 4 runs (159 atoms): 362 to 1,818 s each on 16 vCPUs (AMD EPYC, Intel Xeon)."]}